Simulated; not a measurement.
{"formula": "NaNpO4", "space_group": "Cmmm", "property": "electric field gradients and quadrupole couplings", "method": {"name": "r²SCAN", "program": "dft", "known_error": "In our tests on 74 crystals, 83 quadrupole couplings of various elements lay typically 10% from the measured ones, and within 25% four times in five, though small ones can be far off."}, "notes": ["The gradients are for atoms at rest. Vzz is the tensor's principal value of largest size. A coupling is the size of eQVzz/h, for the isotope's tabulated quadrupole moment Q (Stone, IAEA, INDC(NDS)-0833, 2021). A site's number counts its element's sites in the structure's order. The gradients are calculated with harder PAW data than usual, which can change the gradients at elements other than Np by about a tenth.", "Spin–orbit coupling is left out, which can move the gradients at and beside Np. In our tests it moved some heavy elements' by next to nothing, and Bi's in Bi₂Se₃ by over half.", "The remaining notes are on the crystal's structure and ground state.", "Where empty 5f levels set the gap, that in r²SCAN can be far narrower than a hybrid functional's, and we haven't tested it against measurement.", "With spin–orbit coupling a gap in r²SCAN is usually too narrow, so it needn't be nearer the real one than the gap without."], "values": {"sites": {"Na": {"Vzz_1e21_V_per_m2": -0.47, "asymmetry": 0.36, "isotope": "23Na", "quadrupole_coupling_size_MHz": 1.17, "highest_NQR_line_MHz": 0.599}, "Np": {"Vzz_1e21_V_per_m2": -132, "asymmetry": 0.58, "Vzz_axis": "along c"}, "O1": {"Vzz_1e21_V_per_m2": 3.56, "asymmetry": 0.58, "isotope": "17O", "quadrupole_coupling_size_MHz": 2.2, "highest_NQR_line_MHz": 0.625}, "O2": {"Vzz_1e21_V_per_m2": -4.46, "asymmetry": 0.32, "isotope": "17O", "quadrupole_coupling_size_MHz": 2.76, "highest_NQR_line_MHz": 0.813}}}, "structure": {"cell": {"a": 6.868, "b": 7.188, "c": 3.461}, "sites": [["Na", "2a", 0, 0, 0], ["Np", "2c", 0.5, 0, 0.5], ["O", "4h", 0.2353, 0, 0.5], ["O", "4i", 0, 0.3272, 0]], "relaxed_in": "r²SCAN", "starting_structure": "a calculated one from the Alexandria database"}, "ground_state": {"method": "r²SCAN", "program": "dft", "energy_above_hull_meV_per_atom": 68, "magnetic_order": "none"}, "run_times": {"this_property": ["r²SCAN single point with electric field gradients (6 atoms, 448 k-points, 800 eV cutoff): 43 s on 4 vCPUs (Intel Xeon)."]}}